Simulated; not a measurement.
{"material": "amorphous Hf₀.₉Nd₀.₁O₁.₉₅ on 4H-SiC", "family": "amorphous insulators on GaN and silicon carbide", "design": {"channel": "4H-SiC", "host": "Hf", "guest": "Nd", "share": 0.1, "nitrogen": 0}, "what": "one cell of amorphous Hf₀.₉Nd₀.₁O₁.₉₅", "formula": "Hf32Nd4O70", "method": "Quenched from the melt with the learned potential PET-MAD, which also gave the vibrations, and relaxed with its cell in r²SCAN (our DFT code). The gap with vibrations is from one snapshot, so its difference from the gap at rest is noisy. A gap is at Γ. It passes over one filled level for every 20 anions, and up to as many empty ones that are spread over fewer than ten atoms. The optical permittivity is from r²SCAN in VASP.", "check_against_measurements": {"summary": "Barriers for holes were compared with 18 photoemission values from three groups, mostly of simple oxides on GaN. A change of insulator within one group's values was 0.63 eV off, against 1.03 eV for predicting no change, but among the metal oxides alone it was hardly better than predicting no change. Barriers for electrons failed the same check (1.6 eV off, no better than no change), and oxynitrides, the interface's own dipole and the other properties are unchecked.", "properties": {"barrier for holes": {"bar": "missed, with an error in a change of 0.63 eV, where 0.5 was allowed and predicting no change gives 1.03", "least_change_taken_as_resolved": "0.65 eV"}}, "failed": {"barrier for electrons": "an error in a change of 1.63 eV, against a bar of 0.50 and 1.60 for predicting no change"}}, "known_limit": "Against 12 measured cases on GaN and SiC, ten of this method's conduction edges were within about 0.8 eV, as often high as low. MgO's was about 3 eV too low, and that of an oxide of Al and Ti 1.5 eV too high. So a change in the barrier for electrons between insulators was no better than predicting none. Where our DFT code holds a lanthanide's 4f shell in the core, it uses pslibrary's PAW files with an added f projector. That projector was set by agreement with VASP, so a repeat in VASP isn't wholly independent.", "caveats": ["The learned potential treated Nd as La. DFT has Nd with its 4f shell in the core, so the edges leave out any 4f levels.", "By our own rule, a cell is partly crystallised if its cations' strongest Bragg peak is over half a perfect crystal's. Glassy ones have 0.15 to 0.4 of it, and some lie between.", "The hybrid's gaps of these glasses can miss those of real films by about 2 eV either way. Silica's is 9.9 eV against a measured 8.9 (Afanas'ev and Stesmans, 2000), and MgO's barriers on GaN are 2.3 eV for holes and 0.1 for electrons, against a measured 1.2 and 2.8 (Supardan and colleagues, 2019)."], "quench_ps": 14.1, "partly_crystallised": false, "density_g_cm3": 8.233, "optical_permittivity_zz": 3.851, "gap_ev": {"r2scan": 4.631, "hse06": 5.717, "dielectric_dependent_pbe0": 6.568, "dielectric_dependent_pbe0_with_vibrations": 6.537}, "cations": {"Hf": {"anions_around": 6.094, "median_bond_angstrom": 2.089}, "Nd": {"anions_around": 6.75, "median_bond_angstrom": 2.42}}, "largest_force_left_ev_angstrom": 0.037, "structure_from_learned_potential": {"lattice_angstrom": [[11.485, 0.0, 0.0], [0.0, 11.485, 0.0], [0.0, 0.0, 11.485]], "sites_fractional": [["O", 0.2499, 0.5476, 0.5587], ["Hf", 0.978, 0.707, 0.7655], ["Hf", 0.758, 0.9165, 0.3091], ["Nd", 0.3256, 0.3068, 0.2799], ["Hf", 0.5999, 0.6508, 0.2495], ["Hf", 0.0467, 0.3141, 0.0899], ["O", 0.9608, 0.1609, 0.0618], ["O", 0.64, 0.3167, 0.6198], ["O", 0.6847, 0.3182, 0.8602], ["O", 0.2631, 0.0763, 0.9646], ["O", 0.4779, 0.4774, 0.6454], ["O", 0.5654, 0.5964, 0.405], ["O", 0.1799, 0.9836, 0.2964], ["Hf", 0.5036, 0.9783, 0.1914], ["O", 0.4626, 0.1947, 0.8595], ["Hf", 0.0224, 0.0244, 0.3662], ["Hf", 0.4362, 0.8757, 0.6546], ["Hf", 0.9916, 0.831, 0.0975], ["Hf", 0.8002, 0.1137, 0.1152], ["Hf", 0.0972, 0.2541, 0.5415], ["O", 0.0829, 0.834, 0.679], ["O", 0.7759, 0.1961, 0.4884], ["O", 0.9758, 0.3809, 0.2475], ["O", 0.8399, 0.9238, 0.0721], ["O", 0.136, 0.0662, 0.5166], ["Hf", 0.181, 0.6155, 0.1201], ["Hf", 0.2459, 0.9622, 0.1241], ["O", 0.7715, 0.256, 0.2177], ["O", 0.3904, 0.8732, 0.1164], ["Nd", 0.5476, 0.1575, 0.4977], ["O", 0.391, 0.0423, 0.5961], ["O", 0.7517, 0.0825, 0.9398], ["O", 0.0109, 0.2001, 0.3872], ["O", 0.1024, 0.475, 0.0469], ["O", 0.3263, 0.3507, 0.9285], ["Hf", 0.961, 0.7413, 0.4283], ["O", 0.1429, 0.6378, 0.7639], ["Hf", 0.8136, 0.4359, 0.8792], ["Hf", 0.3012, 0.0071, 0.4346], ["O", 0.7362, 0.5819, 0.9042], ["O", 0.833, 0.0136, 0.6674], ["O", 0.8219, 0.798, 0.7378], ["O", 0.9395, 0.6537, 0.5866], ["Hf", 0.608, 0.4715, 0.5154], ["Hf", 0.5405, 0.341, 0.7678], ["O", 0.9381, 0.5347, 0.783], ["O", 0.2029, 0.2519, 0.1258], ["O", 0.7786, 0.4304, 0.4518], ["O", 0.6502, 0.8857, 0.8724], ["Hf", 0.9028, 0.5265, 0.1754], ["O", 0.9584, 0.9235, 0.4966], ["O", 0.0092, 0.4124, 0.5152], ["O", 0.3402, 0.1745, 0.4275], ["O", 0.6309, 0.1103, 0.7082], ["O", 0.597, 0.824, 0.6275], ["O", 0.6187, 0.8244, 0.2394], ["O", 0.9736, 0.5909, 0.3411], ["Hf", 0.3792, 0.2001, 0.0251], ["O", 0.974, 0.1804, 0.6376], ["Hf", 0.2195, 0.7142, 0.6241], ["Hf", 0.0881, 0.1033, 0.9231], ["O", 0.2117, 0.3652, 0.4369], ["O", 0.7504, 0.5862, 0.2088], ["O", 0.0755, 0.2773, 0.9115], ["Hf", 0.8711, 0.4902, 0.6051], ["O", 0.2939, 0.5838, 0.9949], ["O", 0.084, 0.9736, 0.0492], ["O", 0.1673, 0.0798, 0.7549], ["O", 0.4561, 0.9804, 0.3619], ["O", 0.853, 0.3529, 0.7137], ["O", 0.5204, 0.0795, 0.0355], ["Hf", 0.8546, 0.2897, 0.3605], ["Hf", 0.7542, 0.8787, 0.5825], ["Hf", 0.0217, 0.0038, 0.6595], ["O", 0.4292, 0.9766, 0.7995], ["O", 0.494, 0.584, 0.1378], ["O", 0.3037, 0.8527, 0.5353], ["O", 0.4743, 0.3643, 0.442], ["O", 0.1311, 0.7031, 0.4603], ["O", 0.9526, 0.7881, 0.9245], ["O", 0.3722, 0.7314, 0.7153], ["O", 0.2076, 0.3177, 0.6647], ["O", 0.6919, 0.9828, 0.4535], ["O", 0.9979, 0.6552, 0.1133], ["Hf", 0.4302, 0.4782, 0.0144], ["Hf", 0.8238, 0.9169, 0.8889], ["Hf", 0.3433, 0.3913, 0.5657], ["Nd", 0.6113, 0.6657, 0.7894], ["O", 0.9699, 0.0106, 0.8353], ["O", 0.4503, 0.334, 0.1183], ["O", 0.708, 0.5565, 0.6391], ["O", 0.4193, 0.2549, 0.6561], ["O", 0.2173, 0.5327, 0.2676], ["O", 0.5172, 0.4894, 0.8685], ["Hf", 0.3384, 0.1213, 0.7457], ["Hf", 0.7857, 0.196, 0.6598], ["O", 0.8764, 0.0541, 0.2748], ["O", 0.949, 0.8473, 0.2781], ["Hf", 0.5876, 0.0508, 0.8736], ["O", 0.3601, 0.0964, 0.182], ["Hf", 0.1284, 0.5257, 0.4186], ["Nd", 0.1689, 0.4483, 0.8452], ["O", 0.7852, 0.7787, 0.4365], ["O", 0.6683, 0.038, 0.2118], ["O", 0.1695, 0.7922, 0.1351], ["O", 0.882, 0.4138, 0.0366]]}, "structure_after_r2scan": {"lattice_angstrom": [[11.585, 0.026, 0.224], [0.026, 11.528, -0.083], [0.224, -0.083, 11.193]], "sites_fractional": [["O", 0.2504, 0.5489, 0.55], ["Hf", 0.9727, 0.6952, 0.7615], ["Hf", 0.7577, 0.9208, 0.3081], ["Nd", 0.3352, 0.284, 0.287], ["Hf", 0.6014, 0.6583, 0.2583], ["Hf", 0.0541, 0.3204, 0.0891], ["O", 0.9674, 0.1683, 0.0602], ["O", 0.6323, 0.3078, 0.6307], ["O", 0.6633, 0.3361, 0.8762], ["O", 0.2719, 0.0877, 0.9495], ["O", 0.4668, 0.4699, 0.6421], ["O", 0.5645, 0.5837, 0.4088], ["O", 0.1865, 0.9787, 0.2953], ["Hf", 0.5065, 0.9883, 0.194], ["O", 0.4735, 0.1861, 0.8568], ["Hf", 0.021, 0.0146, 0.3633], ["Hf", 0.4373, 0.8665, 0.6529], ["Hf", 0.996, 0.837, 0.0884], ["Hf", 0.8054, 0.1173, 0.1107], ["Hf", 0.1087, 0.2444, 0.5328], ["O", 0.076, 0.8262, 0.6751], ["O", 0.7779, 0.1876, 0.4922], ["O", 0.9739, 0.3829, 0.2473], ["O", 0.8469, 0.9324, 0.0709], ["O", 0.1253, 0.0393, 0.5133], ["Hf", 0.1755, 0.6205, 0.1147], ["Hf", 0.2512, 0.9622, 0.1211], ["O", 0.7728, 0.2572, 0.2168], ["O", 0.3976, 0.8775, 0.1253], ["Nd", 0.5556, 0.1523, 0.5139], ["O", 0.3958, 0.0351, 0.5974], ["O", 0.7523, 0.0859, 0.933], ["O", 0.022, 0.1916, 0.3788], ["O", 0.0958, 0.4823, 0.0395], ["O", 0.3575, 0.359, 0.9043], ["Hf", 0.9567, 0.7386, 0.4281], ["O", 0.1373, 0.6312, 0.7609], ["Hf", 0.8048, 0.437, 0.8848], ["Hf", 0.2944, 0.0074, 0.4458], ["O", 0.748, 0.5914, 0.9159], ["O", 0.8341, 0.0038, 0.6927], ["O", 0.8168, 0.7885, 0.7354], ["O", 0.9334, 0.6427, 0.5824], ["Hf", 0.6083, 0.4592, 0.5188], ["Hf", 0.5227, 0.3524, 0.7795], ["O", 0.9345, 0.5246, 0.7781], ["O", 0.2137, 0.2696, 0.1205], ["O", 0.7774, 0.4171, 0.4506], ["O", 0.6535, 0.8808, 0.8833], ["Hf", 0.9016, 0.5305, 0.1735], ["O", 0.9402, 0.923, 0.5006], ["O", 0.0083, 0.4018, 0.5089], ["O", 0.2789, 0.1832, 0.468], ["O", 0.6351, 0.0893, 0.6985], ["O", 0.598, 0.8142, 0.6326], ["O", 0.6117, 0.8335, 0.2517], ["O", 0.971, 0.5904, 0.3384], ["Hf", 0.3847, 0.2097, 0.0211], ["O", 0.974, 0.1707, 0.631], ["Hf", 0.2179, 0.7117, 0.6196], ["Hf", 0.0942, 0.1079, 0.9211], ["O", 0.214, 0.373, 0.422], ["O", 0.7526, 0.5984, 0.2112], ["O", 0.0913, 0.2808, 0.9077], ["Hf", 0.87, 0.4779, 0.6038], ["O", 0.2943, 0.5806, 0.9909], ["O", 0.0917, 0.9834, 0.0526], ["O", 0.1707, 0.0784, 0.7448], ["O", 0.4518, 0.0329, 0.3628], ["O", 0.8434, 0.344, 0.7189], ["O", 0.5226, 0.0854, 0.0395], ["Hf", 0.8619, 0.2785, 0.358], ["Hf", 0.7513, 0.8824, 0.5857], ["Hf", 0.0202, 0.9973, 0.662], ["O", 0.4352, 0.9669, 0.8028], ["O", 0.502, 0.599, 0.1383], ["O", 0.3107, 0.848, 0.5256], ["O", 0.4763, 0.3396, 0.4379], ["O", 0.1251, 0.7058, 0.4581], ["O", 0.9525, 0.7903, 0.9179], ["O", 0.3617, 0.7323, 0.7167], ["O", 0.1946, 0.334, 0.6619], ["O", 0.6848, 0.9831, 0.4581], ["O", 0.995, 0.6633, 0.1133], ["Hf", 0.4364, 0.4925, 0.0196], ["Hf", 0.8269, 0.918, 0.8809], ["Hf", 0.3382, 0.3833, 0.5613], ["Nd", 0.6279, 0.6752, 0.7971], ["O", 0.9779, 0.0115, 0.8439], ["O", 0.4469, 0.3434, 0.1193], ["O", 0.7035, 0.5447, 0.6433], ["O", 0.4074, 0.2519, 0.6637], ["O", 0.2143, 0.5456, 0.2614], ["O", 0.5202, 0.517, 0.8679], ["Hf", 0.3416, 0.1125, 0.7548], ["Hf", 0.7888, 0.1875, 0.6643], ["O", 0.8739, 0.0605, 0.2801], ["O", 0.9542, 0.8528, 0.2764], ["Hf", 0.5896, 0.0441, 0.8732], ["O", 0.3534, 0.1035, 0.1768], ["Hf", 0.1261, 0.5254, 0.4161], ["Nd", 0.1811, 0.4504, 0.8437], ["O", 0.7815, 0.7803, 0.4351], ["O", 0.6722, 0.0392, 0.2078], ["O", 0.1727, 0.7962, 0.1163], ["O", 0.8824, 0.4121, 0.0362]]}, "run_times": ["r²SCAN and HSE06 on the channel's crystal in our DFT code (8 atoms): 8 s on 16 vCPUs (Intel Xeon).", "melt, quench and vibrations of the glass with PET-MAD, 6 runs (106 atoms): 1,720 to 1,969 s each on 4 vCPUs (AMD EPYC).", "r²SCAN relaxation of the glass in our DFT code, 6 runs (106 atoms): 198 to 349 s each on 16 vCPUs (AMD EPYC, Intel Xeon).", "levels of the glass in our DFT code, once with HSE06 and twice with dielectric-dependent PBE0, 6 runs (106 atoms): 651 to 879 s each on 16 vCPUs (AMD EPYC, Intel Xeon).", "melt and quench of the insulator on the channel with PET-MAD, 10 runs (286 atoms): 740 to 1,681 s each on 16 vCPUs (AMD EPYC, Intel Xeon).", "r²SCAN relaxation of the stack in our DFT code, 10 runs (382 atoms): 349 to 724 s each on 16 vCPUs (AMD EPYC, Intel Xeon)."]}